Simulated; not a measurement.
{"formula": "HfMn", "space_group": "Fd-3m", "property": "vacancy", "of": {"defect": "Mn vacancy", "site": ["Mn", "16c", 0, 0, 0], "charge": 0}, "method": {"name": "r²SCAN supercell, relaxed in a fixed cell", "program": "dft", "known_error": "In 25 pure metals the vacancy's energy was 0.3 eV from the measured one on average and up to 1.1 eV off; no alloy or metallic compound was checked, and of magnetic compounds only two oxides, whose O vacancies were 0.3 and 0.9 eV too high."}, "notes": ["It is in a ferrimagnetic supercell of 96 atoms that repeats every 11.9 Å.", "In the compound the chemical potential of Mn is at most its element's, and wherever it is lower, the vacancy costs less by as much.", "An element's sites are numbered in the order in which the structure lists them.", "The values leave out spin–orbit coupling.", "The remaining notes are on the crystal's structure and ground state.", "r²SCAN can give a metal moments that are too large, or that the real one lacks, and can choose the wrong order.", "r²SCAN's large moments on Mn made several metals' volumes over 5% too large in our tests."], "caution": "The crystal's structure or ground state is in some doubt; see the notes after the results.", "values": {"formation_energy_with_its_atom_put_in_its_element_eV": 2.2, "the_same_with_no_atom_moved_eV": 2.38, "element_as": "antiferromagnetic δ-Mn (space group Im-3m, lower in r²SCAN than its usual form)", "change_of_net_moment_muB": -2.6}, "structure": {"origin_choice": 2, "cell": {"a": 11.902}, "sites": [["Hf", "48f", 0.4314, 0.125, 0.125], ["Mn", "16c", 0, 0, 0], ["Mn", "32e", 0.2065, 0.2065, 0.2065]], "relaxed_in": "r²SCAN", "starting_structure": "a calculated one from the Materials Project"}, "ground_state": {"method": "r²SCAN", "program": "dft", "energy_above_hull_meV_per_atom": 13, "magnetic_order": "ferrimagnetic", "kind_of_order_is_decided_in_this_method": false}, "notes_on_the_results": {"notes": ["Of the sites that DFT relaxed, the cheapest is Mn1.", "Relaxing moves the nearest atoms: 6 Mn by 0.01 to 0.12 Å inwards; 6 Hf by 0.08 Å outwards on average.", "A learned potential (PET-OMat) gave DFT its first guesses, and found no other low minimum by pushing the atoms around this vacancy. Also relaxed: Mn2, 0.12 eV higher (its largest move is Hf's 0.11 Å); another Mn2, 0.45 eV higher (its largest move is Mn's 0.08 Å); another Mn1, 0.77 eV higher (its largest move is Mn's 0.05 Å). Part of that comparison is only on the relaxation's coarser k-points.", "The remaining notes are on the crystal's structure and ground state.", "The magnetic order is undecided, since the lowest states are too close to rank with confidence.", "In its magnetic order, a distortion strains the crystal by up to 0.6% and shifts atoms by up to 0.08 Å, which is averaged out in the structure that is given."]}, "run_times": {"this_property": ["The learned potential PET-OMat, relaxations of a supercell with a vacancy (95 atoms, 4 defect positions): 57 s on 16 vCPUs (AMD EPYC).", "r²SCAN relaxation in a fixed cell, 5 runs (3×3×3 k-mesh, spin-polarised): from 4.8 min (96 atoms, 6 steps) to 25 min (95 atoms, 7 steps) on 16 vCPUs (AMD EPYC), summing to 52 min.", "r²SCAN single point (24 atoms, 432 k-points, spin-polarised): 67 s on 16 vCPUs (AMD EPYC).", "r²SCAN single point (24 atoms, 108 k-points, spin-polarised): 2.8 min on 4 vCPUs (Intel Xeon Platinum 8375C).", "r²SCAN single point, 6 runs (95 atoms, spin-polarised): from 2.6 min (3×3×3 k-mesh) to 16 min (108 k-points) on 16 vCPUs (AMD EPYC), summing to 54 min.", "Together these used 29 vCPU-hours.", "Its runs, timed or not, include those on the perfect crystal, but not any shared ones behind its element's energy."]}}